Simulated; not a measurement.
{"material": "amorphous SiO₂/largely crystalline HfO₂ with an oxide layer of 75% P and 25% Nd", "family": "dipole layers between amorphous silica and largely crystalline hafnia", "design": {"dopant": "P", "codopant": "Nd", "share": 25}, "added_cations_1e14_per_cm2": {"Nd": 1.81, "P": 5.44}, "method": "Learned potentials made this structure. NEP89 quenched the two films, and PET-MAD relaxed them, and then, with every mass set to 25 u, melted the middle of the stack at 5000 K, held it at 3200 K for 4.5 ps, cooled it to 1400 K in 9 ps and then to 100 K, and relaxed it. r²SCAN in our DFT code at 500 eV (PAW, Γ point, dipole correction) then relaxed it for up to 12 steps, towards 0.12 eV/Å. Atoms tagged 0 stayed where the potentials put them, and those tagged 2 moved as one body. The undoped stacks' and crystalline oxides' values were calculated beforehand in our DFT code, with the same PAW files. A threshold shift is the vacuum step of a blank, which is the same stack with a layer of HfO₂, less this stack's. The learned potential is poor for open 4f shells, so it melted La in place of Nd, and only the DFT relaxation tells the two apart. There Nd is trivalent, with its 4f electrons held in the core, so their levels are left out of the gap. In trials with P alone, no chain of bonds joined the silica to the hafnia in 3 of 16 cells. The shift of such a cell is that of two separate faces with the oxide between them, and not of a bonded gate stack.", "check_against_measurements": "This method missed its check: for six elements, differences between mean shifts were 0.32 V off, where 0.25 was allowed and predicting no change gives 0.44. That supports a large change's direction, and not its size. The other quantities are unchecked. No measured shift was compared for Nd. No measured shift was compared for P.", "limits": "There is no silicon channel, gate metal or fixed charge, and the layer was put at the interface by hand. The potentials have no explicit long-range electrostatics. PET-MAD's energies favour large dipoles more than r²SCAN's do, so it probably exaggerates differences between layers. The slab's free faces can set its gap. The melt's height is fixed by an assumed volume for each oxide, which the added thickness mostly repeats.", "note": "This is one small glass. Its step scatters from glass to glass by 0.6 to 1.2 V, depending on the layer, so only the mean of many is a prediction. A state's shares are as our DFT code divides it among the atoms, and another division would give other shares.", "caution": "Some of these results are doubtful; see the notes after them.", "zero_of_the_shifts": "The blank only adds HfO₂ to HfO₂, which should shift nothing, yet its vacuum step lies 0.26 ± 0.05 V from that of the stack with no layer, for an unknown cause. So the zero of these shifts is unsure by about that much, and those from the blank were mostly more negative than the measured ones.", "threshold_shift_of_all_cells_V": {"mean": -0.706, "standard_error": 0.099, "cells": 126, "mean_from_the_stack_with_no_layer": -0.432}, "r2SCAN": {"vacuum_step_hafnia_less_silica_eV": -0.114, "slab_gap_eV": 4.067, "highest_filled_state_shares": {"O": 0.96, "Si": 0.0, "Hf": 0.01, "Nd": 0.02, "P": 0.01}, "lowest_empty_state_shares": {"O": 0.7, "Si": 0.28, "Hf": 0.0, "Nd": 0.0, "P": 0.01}, "threshold_shift_V": -0.902, "largest_force_left_eV_per_angstrom": 0.079, "dopants": {"Nd": {"effective_coordination_number": 5.75, "oxygen_bond_angstrom": 2.406, "share_of_its_oxygens_on_Si": 0.25, "share_of_its_oxygens_on_Hf": 0.25}, "P": {"effective_coordination_number": 3.88, "oxygen_bond_angstrom": 1.535, "share_of_its_oxygens_on_Si": 0.25, "share_of_its_oxygens_on_Hf": 0.5}}, "Si_O_Si_bridges": 44, "oxygens_on_one_Si": 8, "O_O_bonds": 0}, "structure_from_the_learned_potentials": {"cell_angstrom": [10.5, 10.5, 30.0], "elements": "O Si O O O Si Si Si Si O O Si O O O O Si O O O O O O Si O Si O O O O O Si O O O O Si O O Si O O Si O Si Si O O O Si Si Si Si O Si Si O Si O O O Si Si O O O O O O O O O O Hf O O O Hf Hf Hf O O O Hf O O O O Hf Hf Hf Hf O Hf Hf O O O O O Hf Hf O O O Hf Hf Hf O O O O O O O Hf O O O O O O O Hf O O Hf Hf Hf O O Hf O O O O Hf O O O O O O Hf Nd O O O P P P P O O Nd O O O O O P O O O O O O P O O", "tags": "10011101111111000001100011010111011110101011100001010001110100000111000122221112212121111111212211222121222122221112111221121212211122112211221211111111111111111111111111", "positions_angstrom": [[4.682, 9.82, 11.945], [4.524, 10.298, 5.77], [1.972, 4.996, 6.316], [3.213, 10.378, 9.825], [1.867, 5.501, 10.64], [4.465, 2.47, 11.462], [3.104, 3.962, 6.887], [0.537, 5.84, 11.457], [5.8, 9.019, 11.09], [0.831, 8.495, 10.23], [0.451, 7.418, 12.561], [0.663, 8.982, 11.754], [3.286, 1.486, 11.972], [7.616, 3.307, 10.506], [4.598, 0.019, 7.408], [3.506, 0.895, 5.107], [0.924, 6.164, 6.782], [7.426, 4.479, 6.164], [9.435, 8.549, 8.48], [10.17, 8.566, 14.702], [7.332, 9.422, 11.329], [1.912, 10.171, 6.712], [0.801, 6.593, 8.351], [9.848, 1.529, 6.115], [2.016, 9.706, 12.163], [7.999, 5.408, 14.921], [3.828, 8.836, 5.546], [7.975, 1.299, 12.0], [4.62, 3.964, 6.219], [2.63, 4.574, 13.859], [4.324, 6.18, 10.023], [10.41, 7.525, 9.3], [3.237, 8.404, 8.065], [5.568, 1.654, 10.477], [0.266, 4.808, 12.657], [5.712, 2.804, 12.511], [3.284, 10.459, 11.457], [7.57, 10.186, 7.364], [9.337, 3.163, 17.191], [2.565, 8.672, 6.59], [9.842, 9.851, 11.997], [9.697, 3.078, 6.521], [6.812, 2.259, 11.414], [5.77, 7.575, 11.743], [5.51, 6.102, 11.16], [2.15, 1.126, 5.99], [9.974, 0.565, 7.428], [9.91, 5.659, 6.398], [6.497, 2.114, 6.751], [3.28, 4.97, 9.914], [7.138, 0.727, 6.18], [8.523, 10.474, 11.27], [8.919, 4.444, 6.869], [8.658, 4.427, 8.488], [4.135, 9.626, 8.693], [7.314, 4.46, 9.419], [5.433, 9.077, 9.507], [1.111, 4.698, 14.126], [6.092, 4.233, 8.366], [9.776, 1.589, 15.279], [2.488, 2.455, 6.886], [8.942, 10.105, 8.246], [6.124, 3.7, 6.822], [1.508, 7.546, 6.108], [8.492, 1.073, 5.335], [6.887, 5.727, 10.325], [8.847, 0.274, 9.715], [9.895, 6.418, 10.448], [3.309, 4.565, 8.352], [6.03, 0.002, 5.234], [0.724, 1.404, 5.258], [3.694, 3.623, 10.682], [3.695, 2.778, 23.075], [5.445, 3.894, 23.356], [0.198, 5.305, 22.874], [5.438, 5.265, 24.825], [5.307, 4.163, 21.096], [7.209, 0.078, 20.736], [7.235, 5.412, 20.704], [7.198, 1.312, 24.466], [7.196, 0.055, 22.884], [9.034, 4.136, 21.192], [1.944, 0.015, 24.838], [9.053, 8.066, 19.69], [7.192, 8.029, 23.067], [5.689, 1.463, 20.567], [1.775, 9.354, 21.198], [9.029, 9.422, 21.247], [3.836, 0.344, 20.74], [5.393, 2.99, 19.194], [0.218, 0.285, 20.774], [1.818, 8.165, 19.444], [3.683, 5.305, 22.874], [0.228, 5.498, 20.784], [8.948, 3.893, 23.359], [8.942, 5.268, 24.826], [0.256, 4.1, 19.33], [1.976, 1.393, 21.109], [8.95, 0.016, 24.836], [5.445, 0.016, 24.839], [5.442, 9.146, 23.366], [3.862, 5.691, 20.828], [3.692, 0.054, 22.882], [3.266, 5.342, 16.595], [0.197, 2.778, 23.077], [3.688, 6.556, 24.46], [1.946, 3.896, 23.363], [1.881, 2.824, 19.708], [0.197, 0.056, 22.878], [0.191, 8.03, 23.07], [5.449, 2.458, 24.886], [1.938, 7.709, 24.889], [8.884, 6.638, 21.119], [3.624, 1.88, 19.223], [5.584, 6.688, 20.518], [3.696, 1.309, 24.466], [6.501, 5.579, 14.627], [0.362, 1.582, 19.098], [8.827, 8.134, 17.486], [1.948, 2.458, 24.893], [5.443, 7.706, 24.888], [8.977, 1.441, 20.939], [7.288, 3.755, 19.456], [7.19, 6.559, 24.455], [7.176, 8.849, 19.566], [7.188, 5.304, 22.87], [5.286, 8.459, 18.671], [8.943, 9.146, 23.362], [0.197, 1.307, 24.466], [3.793, 6.735, 18.705], [8.924, 6.466, 13.917], [9.11, 2.827, 19.433], [7.199, 2.779, 23.072], [8.938, 7.708, 24.887], [5.417, 9.566, 21.282], [2.123, 6.686, 20.859], [1.941, 9.146, 23.363], [3.691, 8.029, 23.076], [0.2, 6.889, 19.32], [3.581, 9.324, 19.425], [1.942, 5.266, 24.836], [8.946, 2.459, 24.893], [1.962, 4.139, 21.272], [0.191, 6.56, 24.46], [10.238, 10.152, 16.664], [7.896, 0.987, 18.824], [0.114, 9.446, 19.172], [7.696, 0.247, 16.465], [10.263, 7.216, 14.129], [6.889, 0.774, 17.602], [2.745, 8.775, 16.302], [9.634, 3.015, 15.72], [8.59, 3.875, 14.866], [5.316, 4.803, 18.004], [4.287, 6.111, 14.415], [6.401, 7.387, 17.18], [4.158, 8.77, 16.915], [1.771, 8.113, 17.364], [7.938, 6.321, 18.831], [8.402, 5.945, 16.419], [3.897, 5.363, 17.931], [2.843, 7.996, 14.991], [0.483, 3.722, 15.259], [0.727, 6.222, 14.764], [3.225, 4.46, 19.075], [5.789, 10.347, 18.14], [4.939, 5.309, 12.381], [7.832, 6.963, 17.43], [2.043, 10.141, 16.108], [6.171, 2.139, 17.482]]}, "structure_after_r2SCAN": {"cell_angstrom": [10.5, 10.5, 30.0], "elements": "O Si O O O Si Si Si Si O O Si O O O O Si O O O O O O Si O Si O O O O O Si O O O O Si O O Si O O Si O Si Si O O O Si Si Si Si O Si Si O Si O O O Si Si O O O O O O O O O O Hf O O O Hf Hf Hf O O O Hf O O O O Hf Hf Hf Hf O Hf Hf O O O O O Hf Hf O O O Hf Hf Hf O O O O O O O Hf O O O O O O O Hf O O Hf Hf Hf O O Hf O O O O Hf O O O O O O Hf Nd O O O P P P P O O Nd O O O O O P O O O O O O P O O", "tags": "10011101111111000001100011010111011110101011100001010001110100000111000122221112212121111111212211222121222122221112111221121212211122112211221211111111111111111111111111", "positions_angstrom": [[4.721, 9.95, 11.923], [4.524, 10.298, 5.77], [1.972, 4.996, 6.316], [3.239, 10.433, 9.795], [1.991, 5.704, 10.525], [4.486, 2.577, 11.491], [3.104, 3.962, 6.887], [0.714, 5.979, 11.424], [5.802, 9.089, 11.102], [0.876, 8.604, 10.126], [0.709, 7.532, 12.426], [0.724, 9.102, 11.646], [3.279, 1.591, 11.911], [7.561, 3.556, 10.626], [4.598, 0.019, 7.408], [3.506, 0.895, 5.107], [0.924, 6.164, 6.782], [7.426, 4.479, 6.164], [9.435, 8.549, 8.48], [10.608, 8.762, 14.516], [7.337, 9.469, 11.341], [1.912, 10.171, 6.712], [0.801, 6.593, 8.351], [9.848, 1.529, 6.115], [2.043, 9.833, 12.105], [8.583, 5.385, 14.825], [3.828, 8.836, 5.546], [8.004, 1.394, 11.93], [4.62, 3.964, 6.219], [3.145, 4.959, 13.545], [4.45, 6.223, 9.969], [10.441, 7.56, 9.292], [3.237, 8.404, 8.065], [5.594, 1.858, 10.437], [0.639, 4.943, 12.64], [5.699, 2.713, 12.612], [3.319, 10.568, 11.425], [7.57, 10.186, 7.364], [10.107, 3.268, 17.004], [2.565, 8.672, 6.59], [9.861, 9.892, 11.922], [9.697, 3.078, 6.521], [6.818, 2.387, 11.448], [5.713, 7.63, 11.751], [5.737, 6.198, 10.979], [2.15, 1.126, 5.99], [9.974, 0.565, 7.428], [9.91, 5.659, 6.398], [6.497, 2.114, 6.751], [3.365, 5.05, 9.888], [7.138, 0.727, 6.18], [8.52, 10.534, 11.248], [8.919, 4.444, 6.869], [8.658, 4.427, 8.488], [4.135, 9.626, 8.693], [7.326, 4.563, 9.389], [5.433, 9.089, 9.515], [1.664, 4.97, 13.986], [6.092, 4.233, 8.366], [10.727, 1.752, 15.072], [2.488, 2.455, 6.886], [8.942, 10.105, 8.246], [6.124, 3.7, 6.822], [1.508, 7.546, 6.108], [8.492, 1.073, 5.335], [7.047, 6.034, 10.0], [8.818, 0.305, 9.686], [9.983, 6.485, 10.482], [3.309, 4.565, 8.352], [6.03, 0.002, 5.234], [0.724, 1.404, 5.258], [3.705, 3.764, 10.768], [4.608, 3.005, 22.783], [6.358, 4.122, 23.064], [1.112, 5.532, 22.582], [6.352, 5.493, 24.533], [6.19, 4.338, 20.8], [8.1, 0.294, 20.448], [8.118, 5.618, 20.451], [8.111, 1.539, 24.174], [8.109, 0.282, 22.592], [9.956, 4.36, 20.914], [2.857, 0.243, 24.546], [9.903, 8.278, 19.4], [8.106, 8.256, 22.775], [6.592, 1.661, 20.212], [2.672, 9.574, 20.874], [9.922, 9.628, 20.94], [4.74, 0.573, 20.445], [6.291, 3.229, 18.887], [1.113, 0.506, 20.475], [2.7, 8.399, 19.136], [4.597, 5.533, 22.582], [1.132, 5.726, 20.487], [9.862, 4.121, 23.067], [9.855, 5.496, 24.534], [1.156, 4.329, 19.038], [2.882, 1.619, 20.816], [9.864, 0.243, 24.544], [6.359, 0.244, 24.547], [6.356, 9.374, 23.074], [4.766, 5.902, 20.558], [4.606, 0.281, 22.59], [4.211, 5.555, 16.305], [1.111, 3.006, 22.785], [4.602, 6.784, 24.168], [2.859, 4.123, 23.071], [2.79, 3.047, 19.414], [1.11, 0.283, 22.586], [1.105, 8.257, 22.778], [6.362, 2.686, 24.594], [2.851, 7.936, 24.597], [9.775, 6.86, 20.826], [4.527, 2.109, 18.923], [6.486, 6.862, 20.375], [4.61, 1.536, 24.174], [7.073, 5.451, 14.557], [1.26, 1.806, 18.833], [9.707, 8.235, 17.16], [2.861, 2.686, 24.601], [6.357, 7.933, 24.596], [9.874, 1.649, 20.671], [8.184, 3.958, 19.21], [8.104, 6.786, 24.163], [8.022, 9.12, 19.197], [8.101, 5.532, 22.578], [6.132, 8.8, 18.189], [9.857, 9.374, 23.07], [1.111, 1.535, 24.174], [4.762, 6.988, 18.372], [9.347, 6.601, 13.838], [10.004, 3.044, 19.186], [8.113, 3.007, 22.78], [9.852, 7.936, 24.595], [6.313, 9.809, 20.999], [3.036, 6.915, 20.515], [2.855, 9.374, 23.071], [4.604, 8.257, 22.784], [1.074, 7.134, 19.039], [4.471, 9.59, 19.076], [2.855, 5.494, 24.544], [9.86, 2.686, 24.601], [2.885, 4.372, 20.967], [1.105, 6.788, 24.168], [11.063, 10.269, 16.411], [8.77, 1.192, 18.546], [0.971, 9.676, 18.835], [8.674, 0.52, 16.163], [10.662, 7.378, 14.033], [7.83, 1.055, 17.27], [3.524, 8.948, 15.905], [10.437, 3.137, 15.548], [9.331, 3.926, 14.692], [6.278, 5.051, 17.709], [4.969, 6.194, 14.128], [7.259, 7.622, 16.825], [4.955, 9.037, 16.477], [2.608, 8.34, 17.043], [8.715, 6.57, 18.599], [9.105, 5.965, 16.264], [4.862, 5.604, 17.636], [3.609, 8.061, 14.662], [1.235, 3.974, 15.178], [1.205, 6.463, 14.648], [4.175, 4.694, 18.759], [6.665, 10.621, 17.644], [5.603, 5.179, 12.137], [8.645, 7.128, 17.17], [2.791, 10.272, 15.616], [7.137, 2.427, 17.166]]}, "notes_on_the_results": {"known_limit": "Where our DFT code holds a lanthanide's 4f shell in the core, it uses pslibrary's PAW files with an added f projector. That projector was set by agreement with VASP, so a repeat in VASP isn't wholly independent. "}, "run_times": ["melt and quench of 2 cells with the learned potential PET-MAD, 64 runs (170 atoms): 2,519 to 5,143 s each on 4 vCPUs (AMD EPYC, Intel Xeon).", "r²SCAN relaxation in our DFT code, 127 runs (170 atoms): 147 to 1,183 s each on 16 vCPUs (AMD EPYC, Intel Xeon).", "HSE06 single point in our DFT code, 4 runs (170 atoms): 701 to 963 s each on 16 vCPUs (Intel Xeon).", "r²SCAN relaxation in our DFT code (170 atoms): 905 s on 16 vCPUs (Intel Xeon)."]}